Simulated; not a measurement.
{"formula": "Sr2GaCmO5", "space_group": "Fmmm", "property": "electric field gradients and quadrupole couplings", "method": {"name": "r²SCAN", "program": "dft", "known_error": "In our tests on 74 crystals, none a known magnet or with a U, 83 quadrupole couplings lay typically 10% from the measured ones, but small ones can be far off, and in four salts with nearly degenerate d orbitals Fe's Mössbauer splittings were mostly 1.6 to 3 times too large."}, "notes": ["The gradients are for atoms at rest. Vzz is the tensor's principal value of largest size. A coupling is the size of eQVzz/h, for the isotope's tabulated quadrupole moment Q (Stone, IAEA, INDC(NDS)-0833, 2021). A site's number counts its element's sites in the structure's order.", "Spin–orbit coupling is left out, which can move the gradients at and beside Cm. In our tests it moved some heavy elements' by next to nothing, and Bi's in Bi₂Se₃ by over half.", "The gradients are those of the magnetic state, whose order, uneven filling of the orbitals or slight distortion can give a site a gradient or an asymmetry that the structure's symmetry forbids. Where it makes a site's atoms differ, the largest is given. An NQR line leaves out the hyperfine field of that order, which would split it.", "The remaining notes are on the crystal's structure and ground state.", "Nearly all the compounds of Cm from which the hull is built are copies of like elements' compounds, so a missing competing phase is likelier than usual.", "The gap in r²SCAN is typically 20 to 30% too narrow, by our tests.", "With spin–orbit coupling a gap in r²SCAN is usually too narrow, so it needn't be nearer the real one than the gap without.", "r²SCAN can choose the wrong magnetic order, or give one to a crystal that really has none."], "values": {"sites": {"Sr1": {"Vzz_1e21_V_per_m2": -3.05, "asymmetry": 0.56, "isotope": "87Sr", "quadrupole_coupling_size_MHz": 22.5, "highest_NQR_line_MHz": 3.65}, "Sr2": {"Vzz_1e21_V_per_m2": -6.89, "asymmetry": 0.24, "isotope": "87Sr", "quadrupole_coupling_size_MHz": 50.8, "highest_NQR_line_MHz": 8.43}, "Ga": {"Vzz_1e21_V_per_m2": -4.73, "asymmetry": 0.33, "Vzz_axis": "along c", "isotope": "69Ga", "quadrupole_coupling_size_MHz": 19.6, "highest_NQR_line_MHz": 9.96}, "Cm": {"Vzz_1e21_V_per_m2": null}, "O1": {"Vzz_1e21_V_per_m2": -2.85, "asymmetry": 0.41, "isotope": "17O", "quadrupole_coupling_size_MHz": 1.76, "highest_NQR_line_MHz": 0.513}, "O2": {"Vzz_1e21_V_per_m2": 3.86, "asymmetry": 0.39, "isotope": "17O", "quadrupole_coupling_size_MHz": 2.39, "highest_NQR_line_MHz": 0.696}, "O3": {"Vzz_1e21_V_per_m2": 5.59, "asymmetry": 0.08, "isotope": "17O", "quadrupole_coupling_size_MHz": 3.46, "highest_NQR_line_MHz": 1.04}}}, "structure": {"cell": {"a": 9.523, "b": 9.516, "c": 11.261}, "sites": [["Sr", "8f", 0.25, 0.25, 0.25], ["Sr", "8h", 0, 0.173, 0], ["Ga", "8i", 0, 0, 0.2477], ["Cm", "8g", 0.3218, 0, 0], ["O", "8e", 0.25, 0.25, 0], ["O", "16m", 0, 0.1416, 0.3571], ["O", "16n", 0.1506, 0, 0.1445]], "relaxed_in": "r²SCAN", "starting_structure": "a guess, made by putting other elements into another crystal's structure, with its cell estimated from like compounds, by learned potentials and a fit to DFT's volumes"}, "ground_state": {"method": "r²SCAN", "program": "dft", "energy_above_hull_meV_per_atom": 11, "magnetic_order": "antiferromagnetic"}, "notes_on_the_results": {"notes": ["In 10²¹ V/m², Vzz comes out as −19.8 (asymmetry 0.32) at Cm. That isn't given as a value, since the f shell may be partly filled, and this calculation can't be relied on for which of its orbitals are filled.", "By Löwdin's projections, Ga's p orbital along the axis of Vzz holds 0.48 electrons, and the two across it 0.47 each on average. These counts move charge from anions to cations, so they compare only between sites with like neighbours, and to about 0.03 electron. In our tests an imbalance of under 0.2 electron followed the gradient poorly."]}, "run_times": {"this_property": ["r²SCAN single point with electric field gradients (18 atoms, 144 k-points, spin-polarised): 37 s on 16 vCPUs (Intel Xeon).", "r²SCAN single point (18 atoms, 144 k-points, spin-polarised): 46 s on 16 vCPUs (Intel Xeon).", "Together these used 22 vCPU-minutes."]}}